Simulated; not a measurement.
{"formula": "Hf4Fe2Bi5", "space_group": "P2/m", "property": "magnetic ground state among collinear orders", "method": {"name": "r²SCAN+rVV10", "program": "dft", "known_error": "On metals of V to Ni other than oxides and halides in our tests, it told rightly whether a magnet has a net moment or is an antiferromagnet in 82 of 96, made strong magnets' net moments 14% too large on average, and gave moments to 13 of 22 that have no magnetic order. Its competing phases and elements may have used any of our builds. Put on one zero, their energies agreed within 0.13 meV per atom in nine of ten, but about one magnetic run in fifty ended in another state."}, "notes": ["The moments are spins alone, and a site's is that within a sphere whose radius is about 0.4 of its atom's shortest bond.", "A label such as Hf1 counts that element's sites, in the structure's order.", "The values with spin–orbit coupling rest on a further run, with no atom moved and the spins started along c. All the others leave it out.", "r²SCAN puts the magnetic metals Cr, Fe and Co too low in energy beside many of their compounds, so one that has been made can seem unstable, most of all where that element is among its competing phases.", "Plain r²SCAN's moments in the antiferromagnetic metals that we tested were about right where the measured ones are large, but 1 to 2 μB too high where those are about 2 μB or less. Plain r²SCAN also gives moments, small or large, to many metals that have no magnetic order."], "caution": "Some of these results are doubtful; see the notes after them.", "values": {"magnetic_order": "antiferromagnetic", "kind_of_order_is_decided_in_this_method": true, "net_moment_μB_per_formula_unit": 0.0, "site_moments_μB": {"Hf1": [0.14, -0.14], "Hf2": [0.13, -0.13], "Fe": [1.47, -1.47]}, "with_spin_orbit": {"sizes_of_spin_moments_μB": {"Fe": 1.5}}, "without_it_on_the_same_k_points": {"sizes_of_spin_moments_μB": {"Fe": 1.48}}, "list_of_orders": [{"order": "the ground state's order (spins opposed in none of the Fe–Fe pairs at 2.46 Å, none at 3.35 Å, all at 8.07 Å and all at 8.90 Å)", "energy_meV_per_magnetic_atom": -9.3}, {"order": "spins opposed in none of the Fe–Fe pairs at 2.46 Å, none at 3.35 Å, none at 8.07 Å and all at 8.90 Å", "energy_meV_per_magnetic_atom": -4.8}, {"order": "spins opposed in none of the Fe–Fe pairs at 2.46 Å, none at 3.35 Å, all at 8.07 Å and none at 8.90 Å", "energy_meV_per_magnetic_atom": -3.8}, {"order": "parallel spins", "energy_meV_per_magnetic_atom": 0}, {"order": "spins opposed in all of the Fe–Fe pairs at 2.46 Å, none at 3.35 Å, none at 8.07 Å and all at 8.90 Å", "energy_meV_per_magnetic_atom": 117}]}, "structure": {"cell": {"a": 8.509, "b": 3.349, "c": 11.346, "beta": 113.08}, "sites": [["Hf", "2m", 0.0381, 0, 0.7892], ["Hf", "2m", 0.2081, 0, 0.5498], ["Fe", "2n", 0.014, 0.5, 0.6124], ["Bi", "1b", 0, 0.5, 0], ["Bi", "2n", 0.3028, 0.5, 0.3518], ["Bi", "2n", 0.3564, 0.5, 0.8063]], "relaxed_in": "r²SCAN+rVV10", "starting_structure": "a calculated one from the Alexandria database"}, "ground_state": {"method": "r²SCAN+rVV10", "program": "dft", "energy_above_hull_meV_per_atom": 162}, "notes_on_the_results": {"notes": ["By their coarse meshes of k-points, the list's energies can be several meV off.", "Spins are parallel out to 7.14 Å, and opposed in all of the Fe–Fe pairs at 8.10 Å and in all at 8.51 Å. The spins form (1 0 −1) layers 1.6 to 6.4 Å apart, two up and two down.", "This is the lowest state found from 27 collinear starts. The list's distances and energies, per Fe, are from rougher runs with fewer k-points, on the structure relaxed from parallel spins. With the two compared states relaxed and with the full k-points, this state lies 7.1 meV per Fe below parallel spins. The list leaves out further states, from +58 up."]}}